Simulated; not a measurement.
{"formula": "Cu2In2Te3S", "space_group": "C2", "property": "piezoelectric response", "method": {"name": "r²SCAN+rVV10, from the Berry phases and stresses of strained cells, the Born charges and the vibrations at Γ, at 0 K, with the response to a field in r²SCAN", "program": "dft", "known_error": "In our tests of r²SCAN on three crystals like wurtzite, d₃₃ was 2 to 20% from the measured one, and a soft crystal's coefficients, or those whose electrons' and atoms' parts largely cancel, can be much further off."}, "notes": ["The coefficients are the independent ones of one domain, in Voigt's notation, with x along a and y in the plane of a and b. e is for a held strain, and d for a free crystal.", "The values leave out spin–orbit coupling.", "The remaining notes are on the crystal's structure and ground state.", "r²SCAN+rVV10 puts Cu's and Ag's filled d levels too high, so such a compound's gap is typically 0.6 to 1.1 eV too narrow, and can close.", "With spin–orbit coupling a gap in r²SCAN+rVV10 is usually too narrow, so it needn't be nearer the real one than the gap without."], "caution": "Some of these results are doubtful; see the notes after them.", "structure": {"cell": {"a": 13.473, "b": 6.014, "c": 6.04, "beta": 116.6}, "sites": [["Cu", "4c", 0.1131, 0, 0.8351], ["In", "4c", 0.1203, 0.4564, 0.3844], ["Te", "2a", 0, 0.759, 0], ["Te", "4c", 0.2492, 0.7257, 0.7884], ["S", "2b", 0, 0.2036, 0.5]], "relaxed_in": "r²SCAN+rVV10", "starting_structure": "a calculated one from the Open Quantum Materials Database"}, "values": {"largest_longitudinal_e_C_per_m2": 0.13, "largest_longitudinal_d_pC_per_N": 1.6, "largest_shear_d_pC_per_N": 3.2, "size_of_hydrostatic_d_pC_per_N": 1.2, "largest_longitudinal_g_mV_m_per_N": 12.8, "largest_thickness_coupling_k2_percent": 0.1, "largest_shear_thickness_coupling_k2_percent": 0.3, "largest_clamped_film_e31f_C_per_m2": 0.08, "largest_harvesting_figure_GPa": 0.0, "e_C_per_m2": {"e14": 0.03, "e16": -0.04, "e21": 0.06, "e22": 0.06, "e23": 0.09, "e25": 0.0, "e34": 0.09, "e36": 0.03}, "d_pC_per_N": {"d14": 1.0, "d16": -1.2, "d21": 0.3, "d22": 0.1, "d23": 0.8, "d25": -0.1, "d34": 3.0, "d36": 1.0}, "elastic_constants_GPa": {"C11": 86.2, "C12": 47.6, "C13": 36.9, "C22": 75.2, "C23": 48.3, "C33": 87.5, "C44": 31.3, "C55": 20.6, "C66": 32.2, "C15": -8.9, "C25": -0.2, "C35": 8.2, "C46": 0.1}}, "ground_state": {"method": "r²SCAN+rVV10", "program": "dft", "energy_above_hull_meV_per_atom": 20, "magnetic_order": "none"}, "notes_on_the_results": {"notes": ["The longitudinal e is largest in size along (x, y, z) = (0.16, 0.65, 0.74), at +0.13 C/m². Of that, −0.61 comes from the electrons with the atoms held, and +0.74 from the atoms' shifts.", "A plate's most nearly longitudinal thickness vibration has a coupling k² of up to 0.1%, with the plate's normal along (x, y, z) = (0.14, 0.67, 0.73). Along it, the static permittivity with the cell held is 13.7, and the stiffness against stretching is 98 GPa. A shear thickness vibration's k² is up to 0.3%, with the normal along (x, y, z) = (0.22, 0.00, 0.98). Its motion is along (x, y, z) = (0.00, 1.00, 0.00), with an e of 0.10 C/m² in size and a stiffness at zero field of 31.4 GPa. The static permittivity along that normal is 13.8.", "In a film that its substrate holds in the plane, the transverse coefficient e₃₁,f, which is the charge on its faces for a stretch in the plane, is up to 0.08 C/m² in size, with the film's normal along (x, y, z) = (−0.49, 0.15, 0.86). With that normal, e₃₁,f is −0.08 C/m² for a stretch along (x, y, z) = (−0.55, 0.71, −0.44), against +0.07 for one across that. Of the −0.08, +0.51 comes from the electrons with the atoms held, and −0.59 from the atoms' shifts. The harvesting figure e₃₁,f²/ε is under 0.1 GPa.", "In size, the largest longitudinal d is 1.6 pC/N, along (x, y, z) = (0.15, 0.58, 0.80). The largest voltage coefficient g of a plate with electrodes on its faces, which is d over the free crystal's permittivity, both along its normal, is 12.8 mV m/N, along (x, y, z) = (0.15, 0.59, 0.80). The largest shear coefficient of any cut is 3.2 pC/N in size, with the field along (x, y, z) = (0.22, 0.00, 0.98), and the shear in a plane that contains the field. The hydrostatic coefficient, which is the polarisation that an equal pressure on all sides gives, is 1.2 pC/N in size. For a field along the polar axis, in whichever sense gives the larger result, the least of the three principal strain coefficients is 0.1 pC/N. That is no further from zero than its error of 0.8 pC/N, so its sign isn't settled.", "The electrons' and the atoms' parts largely cancel, so e and the figures that follow from it are rough."]}, "run_times": {"this_property": ["r²SCAN+rVV10 finite-difference Γ-point phonons with their ground state (8 atoms, 200 k-points): 3.7 min on 16 vCPUs (AMD EPYC).", "r²SCAN DFPT permittivity and Born charges with their ground state (8 atoms, 200 k-points, further k-points of its own for the field's response): 7 s on one H100 GPU.", "r²SCAN+rVV10 single point with Berry-phase polarisation, 9 runs (8 atoms, 8×8×8 k-mesh): 2.6 to 16 min each on 4 vCPUs, summing to 58 min.", "Together these used 4.9 vCPU-hours and 7 s of an H100."]}}